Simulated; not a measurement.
{"formula": "V3Mn2", "space_group": "P4/mmm", "property": "orbital make-up of the electronic states", "method": {"name": "r²SCAN, with Löwdin's projections of the states", "program": "our DFT code", "known_error": "In our tests on 61 crystals, our DFT code and VASP agreed within 0.05 eV on a centre and 1 point on a share nine times in ten, but another choice of orbitals often changes a share by 10 to 60% of itself, and typically moves a centre by 0.1 eV, or by 0.3 for an early metal's d and 0.7 for a metal's p."}, "notes": ["Our DFT code projects the states on free atoms' orbitals, made orthogonal by Löwdin's method, and our own script averages over energy, so counts and shares are approximate.", "A shell's centre is the mean energy of the middle 80% of its filled states, over all its element's atoms, and its marks are the means around their 10% and 90% points. Its count includes its share of the bonds, so a formally empty shell has one too.", "Energies are from the Fermi level, and states are counted down to −12 eV, or −17 for V 3d. A shell may have gaps between its marks, so its centre is a mean and needn't be a level. Weight in a distant band can pull a mark far out, and the centre too.", "Densities of states are of both spins, and are converged to about 5%, except beside narrow peaks and in dips. Those at the Fermi level are averaged over about 0.1 eV, so beside a steep edge they take in its tail.", "The rest of the states lies in shells that aren't named, such as most elements' outer s, or in no orbital, as between the atoms. Most metals' empty p shells aren't projected on, so their neighbours' counts and shares take in part of that weight.", "The remaining notes are on the crystal's structure and ground state.", "r²SCAN can give a metal moments that are too large, or that the real one lacks, and can choose the wrong order.", "r²SCAN's large moments on V made several metals' volumes over 5% too large in our tests."], "caution": "The crystal's structure or ground state is in some doubt; see the notes after the results.", "values": {"filled_shells": {"V 3d": {"electrons_per_atom": 3.9, "centre_eV": -1.78, "lower_mark_eV": -3.5, "upper_mark_eV": -0.5}, "Mn 3d": {"electrons_per_atom": 5.8, "centre_eV": -2.4, "lower_mark_eV": -3.7, "upper_mark_eV": -1.0}}, "states_at_the_fermi_level_per_eV_per_atom": 0.56, "mean_states_per_eV_per_atom_in_ranges_from_the_fermi_level": {"−1.5 to 0 eV": 1.16, "−0.3 to 0 eV": 0.67, "0 to 0.3 eV": 0.54, "0 to 1.5 eV": 0.83}, "shares_at_the_fermi_level_percent": {"V 3d": 65, "Mn 3d": 19, "the rest": 16}, "states_at_the_fermi_level_per_eV_per_atom_of_its_element": {"V 3d": 0.61, "Mn 3d": 0.27}}, "structure": {"cell": {"a": 2.956, "c": 14.862}, "sites": [["V", "1a", 0, 0, 0], ["V", "1d", 0.5, 0.5, 0.5], ["V", "2g", 0, 0, 0.1997], ["V", "2g", 0, 0, 0.3979], ["Mn", "2h", 0.5, 0.5, 0.0995], ["Mn", "2h", 0.5, 0.5, 0.2978]], "relaxed_in": "r²SCAN", "starting_structure": "a calculated one from the Alexandria database"}, "ground_state": {"method": "r²SCAN", "program": "our DFT code", "energy_above_hull_meV_per_atom": 8, "magnetic_order": "ferrimagnetic"}, "notes_on_the_results": {"notes": ["Within 1.5 eV of the Fermi level the density of states, per eV and atom and averaged over about 0.1 eV, is highest (1.70) at the upper end of that range. Within 1.5 eV of the Fermi level it is lowest (0.53) at +0.10 eV.", "The remaining notes are on the crystal's structure and ground state.", "Learned potentials relaxed some other structures of this formula and put them higher, and DFT didn't calculate them, so one may still be lower."]}, "run_times": {"this_property": ["Our DFT code, r²SCAN single point with density of states (10 atoms, 432 k-points, 2,420-point k-mesh for the density of states, spin-polarised): 43 s on 16 vCPUs (AMD EPYC)."]}}